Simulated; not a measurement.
{"formula": "Hf4NiZn", "space_group": "P4/mcc", "property": "Bader charges", "method": {"name": "r²SCAN, with Bader's analysis of the density", "program": "our DFT code", "known_error": "In our tests on over 100 crystals, our DFT code's and VASP's mean charges of an element differed by 0.01 e in the median, and by about 0.3 e at most, in perchlorates, where our DFT code's match a calculation with all the electrons."}, "notes": ["A Bader charge is not an oxidation state: in a salt it's usually smaller, and in an alloy it also counts how the atoms share the space.", "Our own script averages the atoms' charges, and gives any maximum of the density on a bond between two like atoms of a non-metal or metalloid to those atoms.", "Electrons between the atoms, as in an electride, count as an atom's unless the density has a maximum there.", "The values leave out spin–orbit coupling."], "structure": {"cell": {"a": 6.589, "c": 5.128}, "sites": [["Hf", "8m", 0.1501, 0.3318, 0], ["Ni", "2a", 0, 0, 0.25], ["Zn", "2c", 0.5, 0.5, 0.25]], "relaxed_in": "r²SCAN", "starting_structure": "a calculated one from the Alexandria database"}, "values": {"mean_charges_e": {"Hf": 0.72, "Ni": -1.62, "Zn": -1.26}, "mean_basin_volumes_Å3": {"Hf": 18.6, "Ni": 17.8, "Zn": 19.2}}, "ground_state": {"method": "r²SCAN", "program": "our DFT code", "energy_above_hull_meV_per_atom": 45, "magnetic_order": "none"}, "run_times": {"this_property": ["Our DFT code, r²SCAN single point with Bader charges (12 atoms, 384 k-points): 1.9 min on 4 vCPUs (Intel Xeon)."]}}